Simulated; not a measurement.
{"conductor": "IrAl (CsCl type)", "space_group": "Pm-3m (221)", "shape": "a free-standing wire along [111]", "atoms_in_the_bare_cut's_repeat": "Al3Ir3", "nominal_diameter_nm_at_r²SCAN's_lattice": 0.44, "series": ["The wires of IrAl (CsCl type) along [111]"], "about": "The ballistic conductance counts the channels that are open along the current, with the atoms at rest. It's the most that this perfect periodic structure could pass, with ideal contacts, and isn't a resistivity: a real line conducts far less once it's longer than a mean free path, and roughness can scatter its surface's states most.", "method": "Plane-wave PAW DFT in VASP, in r²SCAN, PBEsol and RPBE, at 450 eV, with the datasets Al and Ir, about 11 Å of vacuum and no dipole correction. The structure is r²SCAN's, and in PBEsol and RPBE it's scaled evenly to that method's own bulk volume, without being relaxed again. The self-consistent run, which gives the work function, has a Gaussian smearing of 0.06 eV, and k-points that span 60 Å or more. In its fixed potential we took the bands and their slopes at 49 k-points in r²SCAN, on a mesh that is 4 times as fine near the Fermi level. Our own script then continued each level linearly across its cell of that mesh, found the chemical potential at 300 K, and averaged the number of open channels over the electrons' energies. The bulk's values are calculated likewise, along the same direction. The nominal diameter and cross-section are those of a cylinder that holds the conductor's atoms at the bulk's mean volume for an atom. The excess energy is at 0 K, over as much of the bulk crystal as its atoms make. 1 fΩ m² is 10⁻¹⁵ Ω m², and one quantum is 77.5 µS.", "structure_found_by": "Of the round cuts of about this diameter through the crystal, we took the one that breaks the fewest bonds for its girth and keeps near the formula, by a count of bonds and not by DFT. It keeps r²SCAN's bulk lattice along its axis, in the shortest repeat. PBEsol relaxed all its atoms, both as cut and from a shaken start with no symmetry. The shaken one ended no lower, to within 4 meV, so r²SCAN then relaxed the other. Longer repeats and other packings weren't searched, so it needn't be the lowest form, and a real wire might reconstruct or break up. r²SCAN's relaxation has 0.1 eV of smearing, and k-points that span 40 Å or more. With those it also tried a start with parallel moments and one with mixed signs. The cell is 0.046 eV lower with moments, so it was relaxed again with them, and the other methods start from those. Each method's final run also started from larger moments, whose state is taken, with no further relaxation, if it's over 3 meV lower. r²SCAN was also searched again with its final run's settings, from parallel and mixed moments, and the lowest settled state is taken if it's over 3 meV lower, in that method alone and with no further relaxation. Another magnetic order may be lower still.", "tests": "Our sums gave free electrons' exact conductance within 1% in one, two and three dimensions, but they can miscount at a node or a small gap, usually upwards, unless the mesh there is very fine. Several metals' bulk conductances are within about 1% of those that a second code, our DFT code, gave by another method, and CoSi's and CuAl2's within 3%. A finer mesh moved most tested bulks' by at most about 1%. In six wires, of Cu, Ru, Mo, NiAl, CoSi and NbAs, a cutoff of 600 eV, 5 Å more vacuum or denser k-points in the self-consistent run moved r²SCAN's conductance by at most 1.3%, its excess energy by 0.2% and its work function by 0.09 eV (2%). Two other settings matter more. ", "lab_check": "The conductance hasn't been checked against measurements. The work functions missed our check, on 24 clean faces of ten elements, in films of 1.5 nm or more, against Derry, Kern and Worth's recommended values (as arXiv:1902.07811 quotes them). On average r²SCAN's were 0.28 eV (5.9%) off, PBEsol's 0.20 eV (4.2%) and RPBE's 0.41 eV (8.7%), mostly too low, where our mark was 5%. Their changes between faces were 38 to 43% off, against a mark of 35%, though about 89% had the right sign.", "doubts": ["Some of these results are doubtful; see the notes after them."], "results": {"r²SCAN": {"ballistic_conductance_along": {"[111]": {"in_quanta_of_2e2_over_h": 2.03, "per_area_of_the_cross_section_per_fOhm_m2": 1.01, "the_bulk's_per_fOhm_m2": 0.308, "over_the_bulk's": 3.29, "quanta_with_the_chemical_potential_shifted_by_eV": {"-0.2": 1.64, "-0.1": 1.71, "+0.1": 2.7, "+0.2": 2.6}, "percent_in_the_up_spin": 49, "conductivity_over_the_bulk's_if_all_states_had_one_lifetime": 2.46}}, "density_of_states_at_the_chemical_potential_per_eV_and_atom_of_the_conductor": 0.537, "the_bulk's_density_of_states": 0.181, "work_function_eV": 4.73, "excess_energy_eV_per_atom": 2.058, "excess_energy_per_nominal_surface_J_m2": 2.73, "moments_in_the_atoms'_spheres_muB": {"least": -0.01, "most": 0.43, "sum": 1.26}}, "PBEsol": {"lengths_scaled_by": 0.9989, "ballistic_conductance_along": {"[111]": {"in_quanta_of_2e2_over_h": 2.61, "per_area_of_the_cross_section_per_fOhm_m2": 1.3, "the_bulk's_per_fOhm_m2": 0.325, "over_the_bulk's": 4.01, "quanta_with_the_chemical_potential_shifted_by_eV": {"-0.2": 2.32, "-0.1": 2.4, "+0.1": 2.96, "+0.2": 2.46}, "percent_in_the_up_spin": 42, "conductivity_over_the_bulk's_if_all_states_had_one_lifetime": 2.04}}, "density_of_states_at_the_chemical_potential_per_eV_and_atom_of_the_conductor": 1.16, "the_bulk's_density_of_states": 0.194, "work_function_eV": 4.8, "excess_energy_eV_per_atom": 2.103, "excess_energy_per_nominal_surface_J_m2": 2.8, "moments_in_the_atoms'_spheres_muB": {"least": 0.0, "most": 0.32, "sum": 0.96}}, "RPBE": {"lengths_scaled_by": 1.0122, "ballistic_conductance_along": {"[111]": {"in_quanta_of_2e2_over_h": 2.33, "per_area_of_the_cross_section_per_fOhm_m2": 1.14, "the_bulk's_per_fOhm_m2": 0.325, "over_the_bulk's": 3.49, "quanta_with_the_chemical_potential_shifted_by_eV": {"-0.2": 2.6, "-0.1": 1.88, "+0.1": 2.93, "+0.2": 2.4}, "percent_in_the_up_spin": 43, "conductivity_over_the_bulk's_if_all_states_had_one_lifetime": 2.1}}, "density_of_states_at_the_chemical_potential_per_eV_and_atom_of_the_conductor": 0.904, "the_bulk's_density_of_states": 0.21, "work_function_eV": 4.63, "excess_energy_eV_per_atom": 1.728, "excess_energy_per_nominal_surface_J_m2": 2.24, "moments_in_the_atoms'_spheres_muB": {"least": 0.0, "most": 0.38, "sum": 1.14}}, "PBEsol+SOC": {"no_result": "It's magnetic in PBEsol, and we added spin–orbit coupling only where there are no moments."}}, "agreement_on_the_conductance_per_area": {"[111]": {"range_across_methods_as_percent_of_their_mean": 25, "it_is": "above the bulk's in every method"}}, "inside_the_wire": {"about": "In r²SCAN. The shares of the conductance along [111] weigh each state by its projections on the atoms' spheres, which favour d orbitals.", "a_bond_joins_atoms_of_the_ideal_cut_within_A": 3.11, "percent_of_the_bulk's_bonds_lost": 57, "mean_change_in_a_bond's_length_percent": -3.4, "widest_distance_across_between_nuclei_A": 2.5, "percent_of_atoms_that_lost_a_bond": 100, "percent_of_the_conductance_on_those": 100}, "structure_in_r²SCAN": {"repeat_A": [[5.1858, 0.0, 0.0]], "currents'_directions": {"[111]": [1.0, 0.0, 0.0]}, "atoms_A": [["Ir", 0.0, 3.45, 4.781], ["Al", 2.593, 3.45, 4.547], ["Ir", 3.458, 4.485, 6.573], ["Al", 0.865, 4.687, 6.69], ["Ir", 1.728, 2.415, 6.573], ["Al", 4.32, 2.212, 6.69]], "their_moments_muB": [0.35, -0.01, 0.35, -0.01, 0.35, -0.01]}, "notes_on_the_results": {"doubts": ["It has moments in r²SCAN, unlike the bulk in these runs. r²SCAN tends to overestimate a metal's moments, so they may be too large or spurious."]}, "run_times": ["r²SCAN relaxation of a bulk crystal, in VASP, 2 runs (2 atoms): 14 to 30 s each on 16 vCPUs (AMD EPYC, Intel Xeon).", "r²SCAN bands of a bulk crystal, in VASP (2 atoms): 259 s on 16 vCPUs (AMD EPYC).", "PBEsol relaxation of a bulk crystal, in VASP, 2 runs (2 atoms): 6 to 9 s each on 16 vCPUs (AMD EPYC, Intel Xeon).", "PBEsol bands of a bulk crystal, in VASP (2 atoms): 107 s on 16 vCPUs (AMD EPYC).", "RPBE relaxation of a bulk crystal, in VASP, 2 runs (2 atoms): 5 to 11 s each on 16 vCPUs (Intel Xeon).", "RPBE bands of a bulk crystal, in VASP (2 atoms): 81 s on 16 vCPUs (AMD EPYC).", "PBEsol bands with spin–orbit coupling of a bulk crystal, in VASP (2 atoms): 202 s on 16 vCPUs (Intel Xeon).", "PBEsol relaxation of a wire, in VASP, 2 runs (6 atoms): 29 to 36 s each on 16 vCPUs (AMD EPYC, Intel Xeon).", "r²SCAN relaxation of a wire, in VASP, 2 runs (6 atoms): 68 to 69 s each on 16 vCPUs (Intel Xeon).", "r²SCAN single point of a wire, in VASP, 5 runs (6 atoms): 49 to 111 s each on 16 vCPUs (AMD EPYC, Intel Xeon).", "r²SCAN bands of a wire, in VASP (6 atoms): 523 s on 16 vCPUs (AMD EPYC).", "r²SCAN single point of a bulk crystal, in VASP (2 atoms): 53 s on 16 vCPUs (AMD EPYC).", "PBEsol bands of a wire, in VASP (6 atoms): 277 s on 16 vCPUs (AMD EPYC).", "PBEsol single point of a wire, in VASP (6 atoms): 29 s on 16 vCPUs (Intel Xeon).", "PBEsol single point of a bulk crystal, in VASP (2 atoms): 33 s on 16 vCPUs (AMD EPYC).", "RPBE bands of a wire, in VASP (6 atoms): 254 s on 16 vCPUs (AMD EPYC).", "RPBE single point of a wire, in VASP (6 atoms): 45 s on 16 vCPUs (AMD EPYC).", "RPBE single point of a bulk crystal, in VASP (2 atoms): 32 s on 16 vCPUs (AMD EPYC)."]}